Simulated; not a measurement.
{"step": "Ta(NH3)I2* → TaI2* + NH3*", "face": "ε-TaN(10-11)", "about": "Part of a network of reactions for the thermal atomic layer deposition of TaN on itself. The slab was cut from the crystal at rev-vdW-DF2's lattice (a = 5.210, c = 2.913 Å), and is 9.2 Å thick, with its lowest 58% of atoms held and N outermost. In rev-vdW-DF2 it had the lowest surface energy of 12 endings with the film's own formula, of 4 low-index faces that aren't polar, each in its smallest cell. In rev-vdW-DF2's tests of this slab with Cl, CO and an adatom, a finer k-mesh than the energies' moved an energy of adsorption by up to 0.02 eV (0.7%), a wider cell (where the site was the same) by 0.006 eV (0.3%), and more held layers by 0.03 eV (1.1%), where the percentages are of those energies' mean size. Vibrations are taken on a rigid slab, so by the reduced mass the stretch of a bond to one of its N, other than H's, can be a quarter or more too low. The film is taken to be this form of the crystal, though it may grow in another, or be amorphous.", "method": "Plane-wave PAW DFT in our DFT code. rev-vdW-DF2 made the structures and vibrations, from starts that learned potentials proposed, and r²SCAN+rVV10, optB88-vdW and RPBE are single points on those structures. optB88-vdW is close kin to rev-vdW-DF2, so their agreement shows little, and RPBE has no dispersion, so it binds large fragments too weakly. A star marks what is adsorbed. Each fragment is alone in its cell on a clean face, where a film that grows is crowded and rough. Energies are electronic, with no zero-point energy unless they say so. The slab is Ta48N48, with its lowest 56 atoms held, in a cell of 1.12 nm² by 25 Å, with a dipole correction. Its k-mesh is 2×2 shifted for structures and 3×3 shifted for energies, which are extrapolated from a Gaussian smearing of 0.2 eV. Each energy had a search for lower electronic states. rev-vdW-DF2's also tested for a magnet, and the other methods have spin only where it found one. Wavenumbers are with the slab held still, so by the reduced mass the stretch of a bond to one of its atoms is too low, by up to about half where that atom is much the lighter. Reactants and products are each at their lowest found, and apart, from runs that aren't among those timed here. Atoms count as bonded within 1.22 times the sum of their covalent radii plus 0.1 Å, and hollows of different stacking aren't told apart.", "search": "The learned potential PET-MAD began 18 scans and 40 guesses with the bonds half made, and refined the lowest, which it also tried at 24 other places. Another learned potential climbed from 32 copies of the lowest tops. DFT tried 4 of the lowest paths, and a lower one may exist. Moves between sites and conformers are taken to be faster than the step. One calculator jumped between all these structures, which is the likely cause of any warning on its trajectory's energy.", "known_errors": ["Against 15 barriers of small molecules on Ru, Rh, Ir and NiAl, derived from measurements (three are those of functionals that match molecular beams, one of them RPBE), the mean absolute error was 0.41 eV (46% of the mean size) in rev-vdW-DF2, 0.50 (55%) in r²SCAN+rVV10, 0.35 (39%) in optB88-vdW and 0.16 (18%) in RPBE. On average rev-vdW-DF2 put the 7 from the gas 0.56 eV (77%) too low, the 5 splittings on the surface 0.29 eV (31%) too low and the 3 recombinations 0.28 eV (22%) too high. In rev-vdW-DF2, 29 differences between them of over 0.2 eV (0.87 on average) were 58% off, and 86% had the right sign. So rev-vdW-DF2 missed our pass mark (0.2 eV and 25%, with differences under 50% off and 85% right in sign). RPBE met it. Trends between faces are barely tested. No measured case had a halogen, a precursor or a large ligand, or was on Mo or a silicide.", "In all 26 whole reactions that were checked against tabulated enthalpies (of metal halides, carbonyls and RuO₄), all four methods put the way from the gaseous precursor to the film too far uphill, by a mean 1.6 to 1.9 eV a molecule (47% to 57% of the mean size). Their spread doesn't show this error, and how it's shared among the steps is unknown.", "A random 162 steps were searched again on PET-MAD alone, about three times as hard and from another seed. In rev-vdW-DF2 its top was over 0.1 eV lower (about 14% of a typical barrier) in 24, and that much higher in 11. Only 10 of the lower ones were converged saddles that lead to the products, and those were at most 0.5 eV lower.", "As a test of the program alone, VASP made r²SCAN+rVV10 single points on the same structures for 1099 steps of smaller fragments without spin. Its barriers differed from our DFT code's by a mean 0.004 eV (0.6% of their mean size), and by at most 0.03."], "outcome": "The top is a saddle that was converged on DFT's forces, with a negative curvature along its mode. DFT relaxations from its two sides gave the structures before and after it. Those could stop at 0.05 eV/Å, so either may be a shelf and no true minimum.", "top_above_the_reactants_eV": {"rev-vdW-DF2": 1.17, "r²SCAN+rVV10": 1.28, "optB88-vdW": 1.17, "RPBE": 0.95, "range": "0.33 eV, 29% of their mean size (0.11 eV without RPBE)"}, "reaction_energy_eV": {"rev-vdW-DF2": -0.26, "r²SCAN+rVV10": -0.21, "optB88-vdW": -0.23, "RPBE": -0.14, "range": "0.12 eV, 57% of their mean size (0.05 eV without RPBE)", "signs": "agree"}, "rates": {"about": "By transition-state theory, at kT/h over the highest in free energy of the top and the two sides, with no tunnelling, diffusion or count of equivalent paths. Where two fragments meet, a constant is per site, and is to be multiplied by both coverages. The adsorbate's atoms vibrate harmonically on a rigid slab, with imaginary modes and those under 50 cm⁻¹ raised to that, which understates the entropy of what is loosely bound.", "°C": [200, 300, 400], "forward": {"rev-vdW-DF2_zero_point_change_to_the_top_eV": -0.07, "rev-vdW-DF2_prefactor_over_the_top_at_300_°C_per_s": "3.8e+13", "log10_rate_constant_per_s": {"rev-vdW-DF2": [1.7, 3.9, 5.4], "r²SCAN+rVV10": [0.6, 2.9, 4.6], "optB88-vdW": [1.8, 3.9, 5.4], "RPBE": [4.2, 5.9, 7.1], "range": [3.6, 3.0, 2.5], "range_without_RPBE": [1.2, 1.0, 0.8]}}, "backward": {"rev-vdW-DF2_zero_point_change_to_the_top_eV": -0.08, "rev-vdW-DF2_prefactor_over_the_top_at_300_°C_per_s": "9.7e+13", "log10_rate_constant_per_s": {"rev-vdW-DF2": [-0.6, 2.0, 3.9], "r²SCAN+rVV10": [-1.2, 1.5, 3.5], "optB88-vdW": [-0.2, 2.4, 4.2], "RPBE": [3.1, 5.1, 6.5], "range": [4.3, 3.6, 3.0], "range_without_RPBE": [1.0, 0.9, 0.7]}}}, "in_rev-vdW-DF2": {"apart": {"Ta(NH3)I2*": "Ta to 2 N and 4 Ta; I to 1 Ta; I to 2 Ta", "TaI2*": "Ta to 2 N and 4 Ta; I to 1 Ta; I to 2 Ta", "NH3*": "N to 1 Ta"}, "along_the_path": {"before": {"eV_against_the_top_on_the_structures_mesh": -1.03, "parting_Ta1–N4_Å": 2.34, "bonded": "Ta to 2 N and 4 Ta; I to 1 Ta; I to 3 Ta"}, "top": {"eV_against_the_top_on_the_structures_mesh": 0.0, "parting_Ta1–N4_Å": 3.43, "bonded": "Ta to 2 N and 4 Ta; I to 2 Ta"}, "after": {"eV_against_the_top_on_the_structures_mesh": -1.39, "parting_Ta1–N4_Å": 4.31, "bonded": "Ta to 2 N and 4 Ta; I to 2 Ta; N to 1 Ta"}}, "at_the_top": {"bonds_to_the_slab_Å": {"Ta1–N(s)": [2.0, 2.04], "Ta1–Ta(s)": [2.79, 2.91, 3.16, 3.35], "I3–Ta(s)": [2.99, 3.09]}, "own_bonds_Å": {"Ta1–I2": 2.71, "Ta1–I3": 2.85, "N4–H5": 1.02, "N4–H6": 1.02, "N4–H7": 1.02}, "bader_charge_e": 0.39, "bader_charges_e": {"Ta1": 1.41, "I2": -0.53, "I3": -0.48, "N4": -1.04, "H5": 0.35, "H6": 0.34, "H7": 0.34}, "work_function_eV": {"clean": 4.28, "with_it": 4.04}, "d_band_centre_of_the_bonded_atoms_when_clean_eV": 0.95, "largest_move_of_a_slab_atom_Å": 0.14, "wavenumbers_cm-1": "145i 18 28 39 57 58 63 90 105 117 142 156 199 225 231 1047 1601 1607 3342 3458 3463", "structure_Å": "Ta1 0.00 0.00 0.98; I2 0.01 1.74 3.05; I3 2.00 -1.91 1.67; N4 -2.64 -1.09 2.87; H5 -2.07 -0.77 3.66; H6 -3.24 -1.84 3.23; H7 -3.26 -0.31 2.63; Ta(s) -1.62 0.17 -1.29; Ta(s) 0.33 2.79 -0.86; Ta(s) 0.35 -2.53 -0.88; N(s) 0.45 0.74 -0.87; Ta(s) 2.51 0.10 -0.49; N(s) -1.12 -1.42 0.11"}}, "run_times": ["a search for a fragment's poses with the learned potential PET-MAD (103 atoms): 795 s on 16 vCPUs (Intel Xeon).", "a search for a step's saddles with the learned potential PET-MAD (103 atoms): 3,437 s on 16 vCPUs (Intel Xeon).", "rev-vdW-DF2 search for a saddle and its ends in our DFT code, with the learned potential PET-MAD choosing the steps, 2 runs (103 atoms): 1,257 to 2,581 s each on 16 vCPUs (AMD EPYC, Intel Xeon).", "rev-vdW-DF2 relaxation of a slab in our DFT code (96 atoms): 72 s on 16 vCPUs (AMD EPYC).", "rev-vdW-DF2 single point on a slab in our DFT code, with a search for lower electronic states, 3 runs (96 to 103 atoms): 51 to 1,649 s each on 16 vCPUs (Intel Xeon).", "r²SCAN+rVV10 single point on a slab in our DFT code, with a search for lower electronic states, 2 runs (96 to 103 atoms): 330 to 514 s each on 16 vCPUs (Intel Xeon).", "optB88-vdW single point on a slab in our DFT code, with a search for lower electronic states, 2 runs (96 to 103 atoms): 78 to 98 s each on 16 vCPUs (AMD EPYC).", "RPBE single point on a slab in our DFT code, with a search for lower electronic states, 2 runs (96 to 103 atoms): 99 to 153 s each on 16 vCPUs (Intel Xeon).", "searches for saddles and their ends with a learned potential, and not DFT (103 atoms): 51 s on one shared H100.", "rev-vdW-DF2 force constants of an adsorbate by finite differences in our DFT code, 2 runs (103 atoms): 482 to 599 s each on 16 vCPUs (AMD EPYC)."]}